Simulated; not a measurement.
{"formula": "TaCrPd6", "space_group": "P4/mmm", "property": "magnetocrystalline anisotropy and orbital moments", "method": {"name": "r²SCAN with spin–orbit coupling, in the projected form, by second variation, summed by tetrahedra", "program": "dft", "known_error": "On 20 ferromagnetic metals in our tests, given their measured structures and orders, it had the measured easy direction for 16 and the anisotropy constant within a factor of two for 10, but another order can reverse its sign. r²SCAN has no unique form for spins that can tilt. On 60 random magnets with small cells, in the DFT code but with smearing, older PAW data and coarser k-meshes, the spin–orbit part in its multicollinear form, which we trust less, differed from the projected form's by a median of 21%, and had the other sign for 6. In the projected form, second variation came within 10% of self-consistent runs for 56 of the 58 of those that had both."}, "notes": ["With so heavy an element, second variation can be a third off a self-consistent result.", "The anisotropy is for 0 K, and includes the dipolar energy. We haven't tested the orbital moments against measurements.", "An element's sites are numbered as they come in the structure.", "The remaining notes are on the crystal's structure and ground state.", "r²SCAN can give a metal moments that are too large, or that the real one lacks, and can choose the wrong order."], "values": {"anisotropy_constant_MJ_per_m3": 0.041, "anisotropy_energy_meV_per_magnetic_atom": 0.031, "easy_axis": "c", "direction_is_clear_of_the_k_point_error": true, "orbital_moments_μB": {"spins along c": {"Cr": 0.02, "Pd2": 0.028}, "spins along a": {"Cr": 0.014, "Pd2": 0.017}}}, "structure": {"cell": {"a": 3.924, "c": 7.824}, "sites": [["Ta", "1a", 0, 0, 0], ["Cr", "1b", 0, 0, 0.5], ["Pd", "1c", 0.5, 0.5, 0], ["Pd", "1d", 0.5, 0.5, 0.5], ["Pd", "4i", 0, 0.5, 0.2437]], "relaxed_in": "r²SCAN", "starting_structure": "a calculated one from the Alexandria database"}, "ground_state": {"method": "r²SCAN", "program": "dft", "energy_above_hull_meV_per_atom": 0, "magnetic_order": "antiferromagnetic"}, "notes_on_the_results": {"notes": ["In the calculated order, spins are parallel out to 5.55 Å, and opposed in all of the Cr–Cr pairs at 7.82 Å and in none at 7.85 Å. The real crystal's pattern can be another.", "Spin–orbit coupling is added to the collinear state by second variation. In r²SCAN the spin moments within atomic spheres are Cr ±3.55, Pd2 ±0.05 μB.", "The easy axis is c. Spins at right angles to it, along a, cost 0.0307 meV per magnetic atom more, so K = 0.041 MJ/m³, to within about 0.017 from the k-points and how they are summed.", "In meV per magnetic atom, the energy along a less that along c is made of +0.093 from spin–orbit coupling in second variation with smearing, +0.017 from removing the smearing and −0.080 from the dipolar fields between the atoms (without a sample's shape). Half the change in each element's spin–orbit energy is Ta +0.166, Cr −0.080, Pd +0.005. That splits what two elements cause together equally between them, and would add up to the first part if second order were exact.", "Orbital moments are means over a site's atoms, projected on orthogonalised (Löwdin) atomic orbitals, in second variation, and positive where parallel to the atom's spin.", "The dipolar part is summed over the spin density of the run without spin–orbit coupling. It leaves out each atom's field on itself, taking an atom to be all the points that lie nearest to it. With touching spheres as the atoms, it would be −0.079 meV per magnetic atom, in place of −0.080.", "In its projected form, r²SCAN sees the spin density only along the direction that is being tested, so a tilt of the spins away from that direction has no exchange field.", "The finest k-mesh has 1,600 points. The directions' energies are summed on it by tetrahedra, which have no smearing but converge more slowly with the k-mesh. The density, the spin and orbital moments and the elements' shares have a Gaussian smearing of 0.1 eV. The PAW data and the cutoff, of 528 eV, are the defaults of the DFT code."]}, "run_times": {"this_property": ["r²SCAN single point (16 atoms, 200 k-points, spin-polarised): 66 s on 8 vCPUs (Intel Xeon).", "NumPy and SciPy, dipolar sum over the spin density: 10 s on 8 vCPUs (Intel Xeon).", "r²SCAN single point with force-theorem magnetic anisotropy, continued from the converged state (16 atoms, 200 k-points, 1,600-point k-mesh for the non-self-consistent bands, spin-polarised): 10 min on 8 vCPUs (Intel Xeon).", "Together these used 90 vCPU-minutes."]}}